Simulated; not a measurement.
{"formula": "Ag3NbSe2S2", "space_group": "Cmm2", "property": "point defect", "of": {"defect": "F on Se's site"}, "method": {"name": "HSE06 supercell at one k-point, with the atoms held where r²SCAN+rVV10 left them after a search in PBEsol, and corrected for its size", "program": "VASP 6.6.1, with our DFT code for the band gap and the permittivities, and pydefect 0.10.1 for the correction"}, "notes": ["Charges from +1 to −1 were calculated, in a supercell of 48 atoms whose images lie 10.7 Å apart. There, at one mean-value k-point, away from Γ, VASP relaxed twelve defect structures with PBEsol, and then, with r²SCAN+rVV10, the best at each charge that the defect held. A relaxation stops, often at its first step in the second functional, once it is predicted to gain under 4 meV more in the first or 8 meV in the second, and that gain is counted. One that runs out of steps may have up to 50 meV left. The size correction (after Kumagai and Oba) uses a static permittivity of 5.5 to 5.7 by axis.", "Only the nearest neighbours are listed, so longer bonds may be left out.", "The remaining notes are on the crystal's structure and ground state.", "r²SCAN+rVV10 puts Cu's and Ag's filled d levels too high, so such a compound's gap is typically 0.6 to 1.1 eV too narrow, and can close."], "structure": {"cell": {"a": 8.347, "b": 8.773, "c": 6.051}, "sites": [["Ag", "2a", 0, 0, 0], ["Ag", "4c", 0.25, 0.25, 0.4981], ["Nb", "2a", 0, 0, 0.4995], ["Se", "4d", 0.2452, 0, 0.7348], ["S", "4e", 0, 0.2163, 0.2748]], "relaxed_in": "r²SCAN+rVV10", "starting_structure": "a calculated one from the Open Quantum Materials Database"}, "values": {"host_band_gap_eV": 2.28, "stable_charges": [1, 0, -1], "transition_levels": [{"charges": "+1/0", "above_valence_band_eV": 1.24, "below_conduction_band_eV": 1.04}, {"charges": "0/-1", "above_valence_band_eV": 2.0, "below_conduction_band_eV": 0.28}]}, "ground_state": {"method": "r²SCAN+rVV10", "program": "our DFT code", "energy_above_hull_meV_per_atom": 60, "magnetic_order": "none"}, "notes_on_the_results": {"notes": ["VASP then ran HSE06 on three of the defect's structures and on the perfect cell, with the atoms held. Those are the states that were stable in r²SCAN or might become so, and the hybrid hasn't tested any other charge. The valence-band top is the perfect cell's highest level, moved by r²SCAN's step from its k-point to the true top, and the gap of 2.3 eV is HSE06's by our DFT code.", "As the Fermi level rises through the gap, the defect's charge goes from +1 to 0, then −1. (+1/0) lies 1.24 eV above the valence-band top and 1.04 eV below the conduction-band bottom. (0/−1) lies 2.00 eV above the valence-band top and 0.28 eV below the conduction-band bottom.", "Counting from the valence-band top, the study from r²SCAN+rVV10's energies, in the same gap, has (+1/0) at 1.22 eV; (0/−1) at 1.65 eV.", "At a charge of +1, it has 1 Nb at 1.91 Å, where Se had 1 Nb at 2.49 Å and 3 Ag at 2.61 Å (of which 3 Ag are now 2.92 to 3.05 Å away), and lies 0.7 Å off the site. At a charge of 0, with one unpaired electron and 85% of the atoms' spin on one Nb, it has 1 Nb at 1.98 Å and 1 Ag at 2.79 Å, where Se had 1 Nb at 2.49 Å and 3 Ag at 2.61 Å (of which 2 Ag are now 2.86 to 3.23 Å away), and lies 1.0 Å off the site. At a charge of −1, it has 1 Nb at 2.02 Å and 1 Ag at 2.46 Å, where Se had 1 Nb at 2.49 Å and 3 Ag at 2.61 Å (of which 2 Ag are now 2.94 to 3.08 Å away), and lies 1.2 Å off the site, and 3 Ag atoms have moved 0.9 to 1.0 Å off their sites."], "on_the_method": {"known_error": "Twenty donors' levels were 0.13 eV from measured ones on average, but the eight deeper than 0.1 eV were 0.3 off and the worst 1.2."}}, "run_times": {"this_property": ["Our DFT code, r²SCAN single point, 2 runs (8 atoms): 8 s (48 k-points) and 15 s (180 k-points) on 4 vCPUs (AMD EPYC).", "Our DFT code, r²SCAN single point with band energies, 3 runs (8 atoms, 48 k-points): from 15 s (bands at 7 k-points) to 20 s (bands at 70 k-points) on 4 vCPUs (AMD EPYC), summing to 52 s.", "Our DFT code, HSE06 single point with band energies (8 atoms, 54 k-points, bands at 4 k-points): 70 s on 16 vCPUs (AMD EPYC).", "Our DFT code, r²SCAN single point with band energies (8 atoms, 108 k-points, bands at 4 k-points): 11 s on 4 vCPUs (AMD EPYC).", "Our DFT code, r²SCAN DFPT Γ-point phonons, permittivity and Born charges with their ground state (8 atoms, 105 k-points, further k-points of its own for the field's response): 35 s on 16 vCPUs (AMD EPYC).", "pydefect, finite-size charge corrections, 13 runs: 2 s each on 4 vCPUs, summing to 26 s.", "Its runs, timed or not, include those on the perfect crystal, and the semilocal search for the defect's structures."]}}